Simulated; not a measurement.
{"formula": "Sr2CaRh4Sn3", "space_group": "P-4m2", "property": "optical response and colour of a metal", "method": {"name": "r²SCAN", "program": "dft", "known_error": "In our tests on 21 metals, its reflectance near 633 nm missed the measured one by 4 percentage points in the median, but by 19 to 28 in copper, TiN and AuAl₂, and in an earlier test by 38 in VN."}, "notes": ["The spectrum is that of independent particles, without local fields or spin–orbit coupling. The free electrons' damping isn't calculated, but taken as 0.1 eV. The transitions between bands are smeared by 0.1 eV, and their lifetimes, which would smooth peaks and dips, are left out.", "A reflectance is a flat surface's at normal incidence, and the colour is that of its mirror reflection in daylight. They and ε are means over polarisations. The film is free-standing and has that mean ε, and the sunlight is AM1.5G. The sphere is far smaller than the wavelength, and a value for a range is a mean over photon energy. The dip is the lowest clear local minimum from 390 to 750 nm, and its place is only rough.", "The lowest plasmon is taken as the first energy at which ε₁ rises through zero with an ε₂ under 2, or under 5 if that zero is sharp. The strongest peak of energy loss can lie far higher. Over 8 eV ε₁ often grazes zero, so the plasmon can be many eV wide, and another zero could have counted. Its energy hasn't been tested against measurement."], "structure": {"cell": {"a": 4.49, "c": 11.271}, "sites": [["Sr", "2g", 0, 0.5, 0.2622], ["Ca", "1a", 0, 0, 0], ["Rh", "1c", 0.5, 0.5, 0.5], ["Rh", "1d", 0, 0, 0.5], ["Rh", "2g", 0, 0.5, 0.8563], ["Sn", "1b", 0.5, 0.5, 0], ["Sn", "2g", 0, 0.5, 0.6213]], "relaxed_in": "r²SCAN", "starting_structure": "a calculated one from the Alexandria database"}, "values": {"unscreened_plasma_energy_of_free_electrons_eV": 2.94, "least_unscreened_plasma_energy_over_polarisations_eV": 2.82, "polarisation_of_plasmon_and_onset": "none, as they are those of the mean ε", "lowest_plasmon_eV": 12.38, "interband_onset_eV": null, "reflectance_percent": {"450 nm": 49, "550 nm": 50, "633 nm": 51, "650 nm": 51}, "permittivity_at_633_nm": {"ε1": -0.45, "ε2": 16}, "dip_in_reflectance": {"wavelength_nm": 410, "reflectance_percent": 42}, "interband_ε2": {"0.5 eV": 71, "0.75 eV": 43, "1 eV": 30, "1.25 eV": 24, "1.5 eV": 17, "2 eV": 16, "3 eV": 9.2, "5 eV": 4.2}, "plasmonic_quality_−ε1/ε2_at_633_nm": 0.03, "colour_CIELAB": {"L*": 77, "a*": -2, "b*": 3, "C*": 3}, "sunlight_absorbed_by_an_opaque_piece_percent": 45, "daylight_through_a_10_nm_film_percent": 29, "width_of_hyperbolic_range_eV": 0.0, "absorption_of_a_small_sphere_in_water_um2_per_um3": {"400 to 700 nm": 21, "700 to 1350 nm": 6.6}, "mean_interband_ε2_from_800_to_2500_nm": 34}, "ground_state": {"method": "r²SCAN", "program": "dft", "energy_above_hull_meV_per_atom": 22, "magnetic_order": "none"}, "notes_on_the_results": {"notes": ["The free electrons' plasma energy is 2.94 eV (3.0 across c and 2.8 along c). The mean ε₁ first rises through zero at 0.33 eV, but with an ε₂ of 56 that is too damped to count as a plasmon. The lowest zero that is sharp, or has little loss, is the plasmon at 12.38 eV.", "Up to 8 eV, the mean ε₂ of the transitions between bands has a local peak of 71 at 0.5 eV. It is already over 1 at 0.3 eV, the lowest energy that is looked at, so no onset is given. A clear window, in which it stays under 1 just above the plasmon, is looked for only where the plasmon lies under 5 eV.", "At 633 nm, by axis, ε is 1.1 + 17i across c and −3.5 + 15i along c. Depending on the polarisation, it reflects 50% across c and 54% along c, a contrast of 4 points.", "The absorption of a small sphere of it in water has no strong, clear peak between 0.5 and 5 eV, but rises to 76 μm² per μm³ by 5 eV. The sphere's plasmon needs ε₁ near −3.5 and a small ε₂.", "From 6.71 eV to 7.98 eV, ε₁ is negative for one polarisation and positive for another, and that is the widest of several such stretches. But to count as hyperbolic it has to be larger in size than ε₂ in both, and no such range is 0.05 eV wide. Within that stretch it comes nearest at 7.28 eV, where ε is 0.98 + 4.5i across c and −0.74 + 3.7i along c."]}, "run_times": {"this_property": ["r²SCAN single point with independent-particle optics (10 atoms, 256 k-points, 128-point k-mesh for the optics, 172 bands, k·p interpolation between the k-points): 3.1 min on 4 vCPUs (AMD EPYC)."]}}